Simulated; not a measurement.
{"formula": "Cs2AgCaF6", "space_group": "P4/mmm", "property": "relaxed structure and formation energy", "method": {"name": "r²SCAN", "program": "dft", "known_error": "On oxides and halides in our tests, it missed measured formation enthalpies by 0.07 eV per atom and volumes by 1% on average. Its competing phases and elements may have used any of our builds. Put on one zero, their energies agreed within 0.13 meV per atom in nine of ten, but about one magnetic run in fifty ended in another state."}, "notes": ["A learned potential took the relaxation's first steps, and DFT finished it. No distortion of lower symmetry was looked for, except any that an order of spins or orbitals brings, so the crystal may be unstable against one.", "The hull is built from a list of measured and predicted phases of these elements, in the same method. Most of those were relaxed by a learned potential and then loosely by DFT, which in a few left the potential's cell as it was.", "In our tests the cohesive energies of 22 transition metals missed by 0.4 eV per atom on average, and a compound carries its elements' errors in proportion.", "The states at the Fermi level are averaged over about 0.1 eV.", "A label such as F1 counts that element's sites, in the structure's order.", "The formation energy is relative to bcc Cs, fcc Ag, fcc Ca and F₂ molecules.", "Our list of phases has no other structure of this formula, so none was compared.", "Without a U, r²SCAN can turn an insulating oxide or halide with moments into a metal.", "r²SCAN can give a metal moments that are too large, or that the real one lacks, and can choose the wrong order."], "caution": "Some of these results are doubtful; see the notes after them.", "values": {"formation_energy_eV_per_atom": -2.894, "energy_above_hull_meV_per_atom": 19, "cohesive_energy_eV_per_atom": 4.05, "band_gap_eV": 0.0, "states_at_fermi_level_per_eV_per_atom": 0.11, "unenhanced_sommerfeld_coefficient_mJ_per_K2_per_mol_of_atoms": 0.26, "density_g_per_cm3": 4.88, "volume_Å3_per_atom": 17.95, "magnetic_order": "antiferromagnetic", "kind_of_order_is_decided_in_this_method": false, "net_moment_μB_per_formula_unit": 0.0, "dimensions_of_bonding": 3, "is_polar": false, "nearest_neighbours_Å": {"Ag–F": 2.17, "Ca–F": 2.25, "Cs–F": 3.11}, "neighbours": {"Cs": "12 F (4 at 3.11, 4 at 3.18 and 4 at 3.21 Å) [CsF₁₂ cuboctahedron]", "Ag": "6 F (2 at 2.17 and 4 at 2.25 Å) [AgF₆ octahedron]", "Ca": "6 F (4 at 2.25 and 2 at 2.27 Å) [CaF₆ octahedron]", "F1": "2 Ca at 2.25 Å (180° apart) and 4 Cs at 3.21 Å", "F2": "2 Ag at 2.25 Å (180° apart) and 4 Cs at 3.11 Å", "F3": "1 Ag at 2.17 Å, 1 Ca at 2.27 Å and 4 Cs at 3.18 Å"}, "shortest_distances_of_other_pairs_Å": {"Cs–Ag": 3.84, "Cs–Ca": 3.92}, "lowest_mixture_of_other_formulas": [{"formula": "CsAgF3", "space_group": "I4/mcm", "share_of_atoms": 0.5, "formation_energy_eV_per_atom": -2.085, "structure_is_from": "the Materials Project"}, {"formula": "CsCaF3", "space_group": "Pm-3m", "share_of_atoms": 0.5, "formation_energy_eV_per_atom": -3.74, "structure_is_from": "the Materials Project"}], "energy_above_that_mixture_meV_per_atom": 19}, "structure": {"cell": {"a": 4.494, "c": 8.888}, "sites": [["Cs", "2g", 0, 0, 0.2416], ["Ag", "1c", 0.5, 0.5, 0], ["Ca", "1d", 0.5, 0.5, 0.5], ["F", "2e", 0, 0.5, 0.5], ["F", "2f", 0, 0.5, 0], ["F", "2h", 0.5, 0.5, 0.2445]], "relaxed_in": "r²SCAN", "before_relaxation": {"source": "a calculated one from the Alexandria database", "space_group": "P4/mmm", "cell": {"a": 4.544, "c": 9.101}, "sites": [["Cs", "2g", 0, 0, 0.2435], ["Ag", "1c", 0.5, 0.5, 0], ["Ca", "1d", 0.5, 0.5, 0.5], ["F", "2e", 0, 0.5, 0.5], ["F", "2f", 0, 0.5, 0], ["F", "2h", 0.5, 0.5, 0.2473]]}}, "notes_on_the_results": {"notes": ["Through its 6 F, Ag shares corners with 4 Ag (Ag–F–Ag 180°) and 2 Ca. Through its 6 F, Ca shares corners with 2 Ag and 4 Ca (Ca–F–Ca 180°). That count leaves out Cs.", "The magnetic order is undecided, since the lowest states are too close to rank with confidence.", "The Ag ions lie on a symmetry axis and, by a rough count from the net moment, may have their d level partly filled, and no run started from a Jahn–Teller distortion that alternates from ion to ion. So r²SCAN could have missed a gap that needs such a distortion, or an order of the orbitals or charges.", "Its electrons could fill whole bands, but these overlap the next by at least 1.04 eV."]}, "run_times": {"relaxation_and_ground_state": ["The learned potential PET-MAD, first guess at the structure, which DFT may not use (10 atoms): 10 s on 4 vCPUs (AMD EPYC).", "r²SCAN single point, 10 runs: from 14 s (10 atoms, 100 k-points, light settings) to 36 s (10 atoms, 486 k-points, spin-polarised) on 4 vCPUs (Intel Xeon), summing to 3.4 min.", "r²SCAN single point, 7 runs (spin-polarised): from 8 s (10 atoms, 512 k-points) to 2.2 min (40 atoms, 128 k-points) on 16 vCPUs, summing to 4.9 min.", "r²SCAN relaxation, 2 runs (spin-polarised): 23 s (10 atoms, 196 k-points, 6 steps) and 63 s (40 atoms, 72 k-points, 4 steps) on 16 vCPUs (Intel Xeon).", "r²SCAN single point with band energies (20 atoms, 256 k-points, bands at 77 k-points, spin-polarised): 57 s on 16 vCPUs (Intel Xeon).", "Together these used 2.2 vCPU-hours."]}}